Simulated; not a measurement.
{"formula": "La2Ir3PdAl4", "space_group": "P-4m2", "property": "electric field gradients and quadrupole couplings", "method": {"name": "r²SCAN", "program": "our DFT code", "known_error": "These runs use's own PAW data, which differ from the ground state's."}, "notes": ["The gradients are for atoms at rest. Vzz is the tensor's principal value of largest size. A coupling is the size of eQVzz/h, for the isotope's tabulated quadrupole moment Q (Stone, IAEA, INDC(NDS)-0833, 2021). A site's number counts its element's sites in the structure's order.", "Spin–orbit coupling is left out, which can move the gradients at and beside Ir. In our tests it moved some heavy elements' by next to nothing, and Bi's in Bi₂Se₃ by over half.", "At La, Pd, Al1, Al2 and Al3, a coarser mesh of k-points may change the gradient by up to a quarter, or by 0.04 × 10²¹ V/m² where it is small."], "values": {"sites": {"La": {"Vzz_1e21_V_per_m2": 3.73, "asymmetry": 0.7, "isotope": "139La", "quadrupole_coupling_size_MHz": 18.6, "highest_NQR_line_MHz": 3.78}, "Ir1": {"Vzz_1e21_V_per_m2": 14.8, "asymmetry": 0.0, "Vzz_axis": "along c", "isotope": "191Ir", "quadrupole_coupling_size_MHz": 292, "highest_NQR_line_MHz": 146}, "Ir2": {"Vzz_1e21_V_per_m2": -14.9, "asymmetry": 0.03, "Vzz_axis": "along c (towards a neighbouring Al)", "isotope": "191Ir", "quadrupole_coupling_size_MHz": 294, "highest_NQR_line_MHz": 147}, "Pd": {"Vzz_1e21_V_per_m2": 9.94, "asymmetry": 0.0, "isotope": "105Pd", "quadrupole_coupling_size_MHz": 159, "highest_NQR_line_MHz": 47.6}, "Al1": {"Vzz_1e21_V_per_m2": -0.43, "asymmetry": 0.0, "isotope": "27Al", "quadrupole_coupling_size_MHz": 1.52, "highest_NQR_line_MHz": 0.455}, "Al2": {"Vzz_1e21_V_per_m2": -0.49, "asymmetry": 0.0, "isotope": "27Al", "quadrupole_coupling_size_MHz": 1.74, "highest_NQR_line_MHz": 0.523}, "Al3": {"Vzz_1e21_V_per_m2": 1.72, "asymmetry": 0.74, "isotope": "27Al", "quadrupole_coupling_size_MHz": 6.09, "highest_NQR_line_MHz": 1.68}}}, "structure": {"cell": {"a": 4.269, "c": 10.433}, "sites": [["La", "2g", 0, 0.5, 0.249], ["Ir", "1a", 0, 0, 0], ["Ir", "2g", 0, 0.5, 0.6337], ["Pd", "1b", 0.5, 0.5, 0], ["Al", "1c", 0.5, 0.5, 0.5], ["Al", "1d", 0, 0, 0.5], ["Al", "2g", 0, 0.5, 0.8778]], "relaxed_in": "r²SCAN", "starting_structure": "a calculated one from the Alexandria database"}, "ground_state": {"method": "r²SCAN", "program": "our DFT code", "energy_above_hull_meV_per_atom": 9, "magnetic_order": "none"}, "notes_on_the_results": {"notes": ["By Löwdin's projections in our DFT code, Ir1's d orbitals hold 8.19 electrons, and dxy + dx²−y² − (dxz + dyz)/2 − dz² is −0.10, with z along the axis of Vzz; Ir2's d orbitals hold 8.24 electrons, and dxy + dx²−y² − (dxz + dyz)/2 − dz² is +0.02, with z along the axis of Vzz. These counts move charge from anions to cations, so they compare only between sites with like neighbours, and to about 0.03 electron. A positive imbalance makes Vzz more positive, but uneven p orbitals, which aren't counted, often outweigh it.", "The gradient at Pd is what is left of large parts that cancel. In our repeats of gradients over 0.3 × 10²¹ V/m² that passed our other checks, our DFT code's and VASP's sizes differed by over a quarter at 3 of 36 sites of Pd.", "The gradient at Ir1 and Ir2 is less sure than the known error says."]}, "run_times": {"this_property": ["Our DFT code, r²SCAN single point with electric field gradients (10 atoms, 2,048 k-points): 58 s on 4 vCPUs (Intel Xeon).", "Our DFT code, r²SCAN single point with electric field gradients on a coarser k-mesh as a check (10 atoms, 968 k-points): 60 s on 4 vCPUs (Intel Xeon).", "Our DFT code, r²SCAN single point (10 atoms, 486 k-points): 29 s on 4 vCPUs (AMD EPYC).", "Together these used 9.8 vCPU-minutes."]}}